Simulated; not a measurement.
{"material": "amorphous B₀.₆Y₀.₄O₁.₂₉N₀.₁₄ on Si₃Ge", "family": "amorphous insulators on silicon, germanium and other cubic channels", "design": {"channel": "Si3Ge", "host": "B", "guest": "Y", "share": 0.4, "nitrogen": 0.1}, "what": "one periodic stack of amorphous B₀.₆Y₀.₄O₁.₂₉N₀.₁₄ and Si₃Ge(001), with two interfaces", "formula": "Y22B33Ge24N9O85Si64", "method": "A stack is periodic, with two abrupt interfaces on Si₃Ge(001), and has no native oxide, interlayer, hydrogen or fixed charge. The insulator has just enough extra anions to take the electrons of the faces' cut bonds. The channel is an unstrained, ordered cell of eight atoms, and not a random alloy. The insulator was melted and quenched between the faces by the learned potential PET-MAD, with every mass set to 25 u, under restraints that keep the channel whole, its back bonds free of anions, the anions apart and the film unpolarised. Then r²SCAN relaxed it for up to about eight steps at one k-point, with the channel's inner planes held, and lined up the two sides by the potentials at their atoms. The insulator's edges are medians over 6 cells of the glass alone, which PET-MAD quenched and r²SCAN relaxed. They are from PBE0 with 1/ε∞ of exact exchange, in one snapshot of PET-MAD's zero-point and 300 K vibrations. The channel's edges are HSE06's at r²SCAN's lattice, with the valence edge raised as spin–orbit coupling raises r²SCAN's. The code is our DFT code, but for the channel's lattice and spin–orbit shift and the glass's ε∞, which are VASP's.", "check_against_measurements": {"summary": "This method failed its check, against internal photoemission from one group on 12 channels and photoemission from seven groups on silicon. Between channels, a change in the insulator's conduction edge over the channel's valence edge was 0.68 eV off (root mean square), where 0.5 was allowed and predicting no change gives 0.70. A change of insulator was 0.69 eV off for electrons, against 0.64, and 0.87 for holes, against 0.92. Without silica, both were about twice as far off as predicting no change. Against internal photoemission, the conduction edges of insulators other than silica lay 0.5 eV too low on silicon, on average, and 0.5 eV too high on germanium. Barriers for holes were 0.7 eV too high on average, and Al₂O₃'s and HfO₂'s on silicon 0.9 to 2.3 eV too high. Nine of the alloy channels weren't compared, SiGe among them. The channel's gap, which the barrier for electrons subtracts, is unchecked, as are the density, the permittivity and the bonds.", "properties": {}}, "caveats": ["The potential feels no long-range field, and it sets where the ions near the interface end up, and so the interface's dipole. Melting eight pairs again in r²SCAN moved their mean barriers by up to 0.7 eV, and the standard errors leave that out.", "A stack has a gap if r²SCAN gives it over 0.3 eV at its one k-point. The others are averaged in, and the mean is unsound if they are the majority.", "By our own rule, a cell is partly crystallised if its cations' strongest Bragg peak is over half a perfect crystal's. Glassy ones have 0.15 to 0.4 of it, and some lie between.", "The hybrid's gaps of these glasses can miss those of real films by about 2 eV either way. Silica's is 9.9 eV against a measured 8.9 (Afanas'ev and Stesmans, 2000)."], "this_stack": {"electron_barrier_ev": 2.102, "hole_barrier_ev": 3.843, "r2scan_gap_at_one_k_point_ev": 1.172}, "mean_of_all_stacks": {"electron_barrier_ev": 2.409, "hole_barrier_ev": 3.536, "percent_with_a_gap": 90.0}, "partly_crystallised": false, "strongest_bragg_peak_of_the_cations": 0.188, "mean_atom_of_the_channel_faces": {"bonds_to_insulator_anions": 2.0, "bonds_to_insulator_cations": 0.0, "bonds_along_the_face": 0.0, "share_with_under_four_bonds": 0.0}, "largest_force_left_ev_angstrom": 0.145, "quench_ps": 14.1, "structure_from_learned_potential": {"lattice_angstrom": [[10.99, 0.0, 0.0], [0.0, 10.99, 0.0], [0.0, 0.0, 32.186]], "sites_fractional": [["Si", 0.9786, 0.9818, 0.4375], ["Si", 0.2779, 0.2797, 0.4235], ["Si", 0.9888, 0.4752, 0.4244], ["Si", 0.2655, 0.7685, 0.4225], ["Si", 0.4828, 0.9578, 0.4338], ["Si", 0.7861, 0.2692, 0.429], ["Si", 0.4835, 0.4821, 0.4237], ["Si", 0.7795, 0.7747, 0.4296], ["Ge", 0.1299, 0.3733, 0.3809], ["Si", 0.3861, 0.12, 0.3902], ["Ge", 0.1147, 0.8811, 0.3872], ["Si", 0.3798, 0.6281, 0.383], ["Ge", 0.6299, 0.3661, 0.3865], ["Si", 0.8861, 0.1218, 0.388], ["Ge", 0.6269, 0.8693, 0.3859], ["Si", 0.8821, 0.6286, 0.3872], ["Si", 0.9997, 0.2452, 0.3414], ["Ge", 0.2506, 0.0048, 0.3441], ["Si", 0.0015, 0.7503, 0.3423], ["Ge", 0.253, 0.506, 0.3398], ["Si", 0.5015, 0.2442, 0.3432], ["Ge", 0.7519, 0.0043, 0.3435], ["Si", 0.5035, 0.7501, 0.3408], ["Ge", 0.7512, 0.503, 0.3432], ["Si", 0.1236, 0.1264, 0.2988], ["Si", 0.3764, 0.3736, 0.2988], ["Si", 0.1236, 0.6264, 0.2988], ["Si", 0.3764, 0.8736, 0.2988], ["Si", 0.6236, 0.1264, 0.2988], ["Si", 0.8764, 0.3736, 0.2988], ["Si", 0.6236, 0.6264, 0.2988], ["Si", 0.8764, 0.8736, 0.2988], ["Si", 0.9986, 0.0014, 0.257], ["Si", 0.2514, 0.2486, 0.257], ["Si", 0.9986, 0.5014, 0.257], ["Si", 0.2514, 0.7486, 0.257], ["Si", 0.4986, 0.0014, 0.257], ["Si", 0.7514, 0.2486, 0.257], ["Si", 0.4986, 0.5014, 0.257], ["Si", 0.7514, 0.7486, 0.257], ["Ge", 0.1236, 0.3736, 0.2144], ["Si", 0.3764, 0.1264, 0.2144], ["Ge", 0.1236, 0.8736, 0.2144], ["Si", 0.3764, 0.6264, 0.2144], ["Ge", 0.6236, 0.3736, 0.2144], ["Si", 0.8764, 0.1264, 0.2144], ["Ge", 0.6236, 0.8736, 0.2144], ["Si", 0.8764, 0.6264, 0.2144], ["Si", 0.9986, 0.2486, 0.1707], ["Ge", 0.2514, 0.0014, 0.1707], ["Si", 0.9986, 0.7486, 0.1707], ["Ge", 0.2514, 0.5014, 0.1707], ["Si", 0.4986, 0.2486, 0.1707], ["Ge", 0.7514, 0.0014, 0.1707], ["Si", 0.4986, 0.7486, 0.1707], ["Ge", 0.7514, 0.5014, 0.1707], ["Si", 0.1236, 0.1264, 0.128], ["Si", 0.3764, 0.3736, 0.128], ["Si", 0.1236, 0.6264, 0.128], ["Si", 0.3764, 0.8736, 0.128], ["Si", 0.6236, 0.1264, 0.128], ["Si", 0.8764, 0.3736, 0.128], ["Si", 0.6236, 0.6264, 0.128], ["Si", 0.8764, 0.8736, 0.128], ["Si", 0.9985, 0.0009, 0.0857], ["Si", 0.2497, 0.2509, 0.0863], ["Si", 0.003, 0.5009, 0.0856], ["Si", 0.2558, 0.7448, 0.0849], ["Si", 0.5036, 0.0003, 0.0848], ["Si", 0.7523, 0.2443, 0.0842], ["Si", 0.5009, 0.498, 0.0853], ["Si", 0.7511, 0.7537, 0.0872], ["Ge", 0.1217, 0.3704, 0.0413], ["Si", 0.3837, 0.1346, 0.0451], ["Ge", 0.1251, 0.8707, 0.0444], ["Si", 0.3873, 0.6278, 0.0407], ["Ge", 0.6174, 0.361, 0.0418], ["Si", 0.8808, 0.1245, 0.0399], ["Ge", 0.6313, 0.8744, 0.0406], ["Si", 0.8831, 0.637, 0.0467], ["Si", 0.0275, 0.2192, 0.9969], ["Ge", 0.2428, 0.0196, 0.0059], ["Si", 0.9818, 0.7744, 0.9999], ["Ge", 0.2749, 0.4791, 1.0], ["Si", 0.4689, 0.2684, 0.9937], ["Ge", 0.773, 0.9843, 0.992], ["Si", 0.5441, 0.7204, 0.998], ["Ge", 0.749, 0.5086, 0.0097], ["O", 0.627, 0.847, 0.6375], ["Y", 0.9452, 0.428, 0.9187], ["O", 0.5682, 0.4428, 0.6767], ["Y", 0.2617, 0.745, 0.6423], ["O", 0.7632, 0.1689, 0.7191], ["O", 0.9795, 0.12, 0.6069], ["N", 0.0706, 0.4474, 0.8353], ["O", 0.8317, 0.2887, 0.8723], ["Y", 0.0273, 0.6212, 0.7066], ["O", 0.0412, 0.7412, 0.649], ["O", 0.7701, 0.4097, 0.8004], ["B", 0.3559, 0.4582, 0.8221], ["Y", 0.0434, 0.0272, 0.5479], ["O", 0.8884, 0.8706, 0.9771], ["O", 0.5485, 0.7538, 0.6977], ["O", 0.262, 0.9276, 0.7336], ["O", 0.8447, 0.4564, 0.9713], ["O", 0.64, 0.6126, 0.9869], ["O", 0.1071, 0.1689, 0.8363], ["Y", 0.8677, 0.2732, 0.5887], ["B", 0.3293, 0.1824, 0.5284], ["B", 0.3188, 0.2906, 0.7181], ["Y", 0.4281, 0.3331, 0.9037], ["B", 0.7255, 0.8226, 0.6114], ["O", 0.5297, 0.4014, 0.607], ["O", 0.9766, 0.9178, 0.6134], ["O", 0.4144, 0.5554, 0.5383], ["Y", 0.7464, 0.8565, 0.7022], ["B", 0.8772, 0.0186, 0.7805], ["B", 0.1631, 0.4274, 0.8654], ["O", 0.2333, 0.7179, 0.713], ["Y", 0.9361, 0.3205, 0.8048], ["B", 0.8222, 0.768, 0.8384], ["O", 0.0603, 0.5169, 0.4691], ["Y", 0.3324, 0.4139, 0.6441], ["O", 0.5572, 0.5399, 0.4634], ["Y", 0.012, 0.8256, 0.8897], ["Y", 0.5084, 0.9938, 0.9278], ["Y", 0.1041, 0.398, 0.5369], ["O", 0.1899, 0.5531, 0.9585], ["O", 0.2854, 0.4698, 0.8599], ["Y", 0.7846, 0.6001, 0.7741], ["O", 0.1405, 0.3624, 0.9001], ["O", 0.8027, 0.0825, 0.5287], ["O", 0.9778, 0.2533, 0.9505], ["O", 0.9099, 0.7343, 0.8111], ["O", 0.82, 0.8725, 0.8602], ["N", 0.2236, 0.1227, 0.5249], ["B", 0.1582, 0.1304, 0.4844], ["Y", 0.5537, 0.4125, 0.5382], ["N", 0.0649, 0.0461, 0.4754], ["B", 0.0901, 0.7685, 0.7989], ["Y", 0.1346, 0.1555, 0.9135], ["O", 0.4129, 0.8687, 0.6533], ["B", 0.5228, 0.8188, 0.6625], ["N", 0.8561, 0.0351, 0.6662], ["O", 0.3512, 0.8793, 0.8921], ["O", 0.9945, 0.251, 0.5379], ["O", 0.9036, 0.6339, 0.8962], ["B", 0.5463, 0.7841, 0.7881], ["N", 0.9174, 0.1023, 0.8074], ["O", 0.0062, 0.4239, 0.5974], ["B", 0.6449, 0.4527, 0.7105], ["B", 0.8308, 0.1524, 0.6826], ["O", 0.7379, 0.4057, 0.6321], ["O", 0.6128, 0.3285, 0.8689], ["O", 0.6613, 0.132, 0.814], ["O", 0.3426, 0.2285, 0.6811], ["O", 0.1272, 0.8407, 0.831], ["O", 0.5973, 0.4989, 0.7465], ["O", 0.0542, 0.7246, 0.9582], ["O", 0.1318, 0.644, 0.8054], ["O", 0.5582, 0.2121, 0.7358], ["B", 0.6439, 0.1297, 0.7229], ["O", 0.1908, 0.2377, 0.4626], ["B", 0.6507, 0.6018, 0.4854], ["O", 0.5553, 0.9784, 0.4764], ["O", 0.7555, 0.4832, 0.8878], ["O", 0.3734, 0.555, 0.7985], ["O", 0.7367, 0.211, 0.4721], ["O", 0.3671, 0.8628, 0.4419], ["B", 0.9507, 0.8074, 0.632], ["O", 0.4083, 0.3442, 0.8198], ["O", 0.3257, 0.9634, 0.959], ["O", 0.6051, 0.0146, 0.713], ["B", 0.7294, 0.3653, 0.8735], ["N", 0.3797, 0.3789, 0.972], ["O", 0.0892, 0.8046, 0.757], ["O", 0.4234, 0.2467, 0.5306], ["O", 0.458, 0.0603, 0.8009], ["O", 0.1348, 0.8378, 0.5531], ["O", 0.454, 0.6365, 0.8913], ["Y", 0.5979, 0.3176, 0.7924], ["O", 0.1534, 0.9442, 0.9157], ["B", 0.0284, 0.4623, 0.6372], ["O", 0.1919, 0.6937, 0.4595], ["O", 0.2949, 0.2177, 0.7521], ["Y", 0.715, 0.9129, 0.5089], ["B", 0.0074, 0.0963, 0.84], ["Y", 0.3035, 0.7124, 0.8485], ["B", 0.1703, 0.725, 0.5502], ["B", 0.6136, 0.4166, 0.6369], ["O", 0.715, 0.0205, 0.9411], ["O", 0.8273, 0.7783, 0.6353], ["O", 0.3272, 0.1762, 0.8863], ["O", 0.4363, 0.7903, 0.7985], ["O", 0.3739, 0.5976, 0.6571], ["O", 0.7298, 0.8425, 0.5711], ["N", 0.5153, 0.7845, 0.9505], ["O", 0.7397, 0.6683, 0.8485], ["Y", 0.3007, 0.1657, 0.8182], ["B", 0.2725, 0.9215, 0.9212], ["O", 0.3759, 0.3856, 0.4404], ["O", 0.2624, 0.6719, 0.5749], ["O", 0.167, 0.6836, 0.8998], ["O", 0.5715, 0.0132, 0.8645], ["O", 0.8856, 0.3781, 0.4407], ["Y", 0.7705, 0.0709, 0.8727], ["B", 0.1445, 0.652, 0.9397], ["O", 0.6544, 0.7702, 0.7757], ["O", 0.8498, 0.6886, 0.7197], ["O", 0.8648, 0.2636, 0.6638], ["O", 0.3246, 0.4155, 0.7172], ["O", 0.9782, 0.0504, 0.8784], ["O", 0.9914, 0.5119, 0.7692], ["B", 0.3189, 0.5553, 0.5625], ["B", 0.9343, 0.0288, 0.6314], ["B", 0.7543, 0.1905, 0.5145], ["O", 0.2632, 0.4505, 0.5772], ["O", 0.6983, 0.7135, 0.4698], ["B", 0.8236, 0.3914, 0.669], ["O", 0.136, 0.4983, 0.6539], ["B", 0.484, 0.7092, 0.9199], ["O", 0.7646, 0.4238, 0.7077], ["B", 0.1221, 0.621, 0.4825], ["B", 0.7991, 0.5987, 0.8783], ["Y", 0.4054, 0.0605, 0.72], ["O", 0.7148, 0.2773, 0.5419], ["B", 0.066, 0.5366, 0.8032], ["O", 0.9305, 0.4707, 0.6654], ["B", 0.5604, 0.0648, 0.8252], ["Y", 0.4168, 0.599, 0.7241], ["N", 0.8633, 0.8851, 0.4547], ["O", 0.6862, 0.5537, 0.5206], ["B", 0.2005, 0.8236, 0.7351], ["N", 0.1437, 0.1286, 0.983], ["O", 0.115, 0.6311, 0.5249], ["O", 0.5128, 0.1931, 0.952], ["O", 0.84, 0.9418, 0.7559]]}, "structure_after_r2scan": {"lattice_angstrom": [[10.99, 0.0, 0.0], [0.0, 10.99, 0.0], [0.0, 0.0, 32.186]], "sites_fractional": [["Si", 0.9699, 0.9791, 0.4376], ["Si", 0.2774, 0.2727, 0.4233], ["Si", 0.9864, 0.4767, 0.424], ["Si", 0.2642, 0.7674, 0.4227], ["Si", 0.479, 0.9596, 0.4313], ["Si", 0.7827, 0.2724, 0.4289], ["Si", 0.4786, 0.4778, 0.4237], ["Si", 0.7745, 0.7692, 0.4293], ["Ge", 0.129, 0.3715, 0.382], ["Si", 0.3857, 0.119, 0.3886], ["Ge", 0.1118, 0.8794, 0.3881], ["Si", 0.377, 0.626, 0.3837], ["Ge", 0.6276, 0.3671, 0.3862], ["Si", 0.8814, 0.1221, 0.389], ["Ge", 0.6244, 0.8656, 0.3858], ["Si", 0.881, 0.6286, 0.3867], ["Si", 0.9978, 0.2437, 0.3417], ["Ge", 0.2489, 0.003, 0.3437], ["Si", 0.0013, 0.7501, 0.3417], ["Ge", 0.2513, 0.5042, 0.3399], ["Si", 0.501, 0.2439, 0.3423], ["Ge", 0.7503, 0.0031, 0.3433], ["Si", 0.501, 0.7474, 0.3406], ["Ge", 0.7511, 0.5027, 0.3427], ["Si", 0.1236, 0.1264, 0.2988], ["Si", 0.3764, 0.3736, 0.2988], ["Si", 0.1236, 0.6264, 0.2988], ["Si", 0.3764, 0.8736, 0.2988], ["Si", 0.6236, 0.1264, 0.2988], ["Si", 0.8764, 0.3736, 0.2988], ["Si", 0.6236, 0.6264, 0.2988], ["Si", 0.8764, 0.8736, 0.2988], ["Si", 0.9986, 0.0014, 0.257], ["Si", 0.2514, 0.2486, 0.257], ["Si", 0.9986, 0.5014, 0.257], ["Si", 0.2514, 0.7486, 0.257], ["Si", 0.4986, 0.0014, 0.257], ["Si", 0.7514, 0.2486, 0.257], ["Si", 0.4986, 0.5014, 0.257], ["Si", 0.7514, 0.7486, 0.257], ["Ge", 0.1236, 0.3736, 0.2144], ["Si", 0.3764, 0.1264, 0.2144], ["Ge", 0.1236, 0.8736, 0.2144], ["Si", 0.3764, 0.6264, 0.2144], ["Ge", 0.6236, 0.3736, 0.2144], ["Si", 0.8764, 0.1264, 0.2144], ["Ge", 0.6236, 0.8736, 0.2144], ["Si", 0.8764, 0.6264, 0.2144], ["Si", 0.9986, 0.2486, 0.1707], ["Ge", 0.2514, 0.0014, 0.1707], ["Si", 0.9986, 0.7486, 0.1707], ["Ge", 0.2514, 0.5014, 0.1707], ["Si", 0.4986, 0.2486, 0.1707], ["Ge", 0.7514, 0.0014, 0.1707], ["Si", 0.4986, 0.7486, 0.1707], ["Ge", 0.7514, 0.5014, 0.1707], ["Si", 0.1236, 0.1264, 0.128], ["Si", 0.3764, 0.3736, 0.128], ["Si", 0.1236, 0.6264, 0.128], ["Si", 0.3764, 0.8736, 0.128], ["Si", 0.6236, 0.1264, 0.128], ["Si", 0.8764, 0.3736, 0.128], ["Si", 0.6236, 0.6264, 0.128], ["Si", 0.8764, 0.8736, 0.128], ["Si", 0.9975, 0.0005, 0.0856], ["Si", 0.2451, 0.2556, 0.0856], ["Si", 0.9998, 0.5034, 0.0861], ["Si", 0.2531, 0.7472, 0.0853], ["Si", 0.5011, 0.0022, 0.0847], ["Si", 0.7493, 0.2452, 0.0842], ["Si", 0.501, 0.4967, 0.086], ["Si", 0.7464, 0.7566, 0.0875], ["Ge", 0.1146, 0.3776, 0.0395], ["Si", 0.3779, 0.1348, 0.0451], ["Ge", 0.1227, 0.8711, 0.0431], ["Si", 0.3845, 0.6274, 0.0431], ["Ge", 0.6134, 0.3595, 0.0408], ["Si", 0.8769, 0.1238, 0.0401], ["Ge", 0.6234, 0.873, 0.0393], ["Si", 0.8747, 0.6363, 0.0479], ["Si", 0.0169, 0.2247, 0.9972], ["Ge", 0.2319, 0.0281, 0.006], ["Si", 0.9769, 0.7677, 0.002], ["Ge", 0.2751, 0.4861, 0.001], ["Si", 0.4621, 0.2657, 0.9937], ["Ge", 0.7726, 0.9782, 0.9929], ["Si", 0.5308, 0.718, 0.9978], ["Ge", 0.7383, 0.5139, 0.0102], ["O", 0.5713, 0.853, 0.6362], ["Y", 0.9158, 0.4274, 0.9165], ["O", 0.5318, 0.4416, 0.6743], ["Y", 0.2092, 0.7448, 0.6409], ["O", 0.7072, 0.1786, 0.7165], ["O", 0.9439, 0.1309, 0.6089], ["N", 0.0373, 0.4466, 0.834], ["O", 0.7973, 0.293, 0.8713], ["Y", 0.9867, 0.6392, 0.7095], ["O", 0.9886, 0.7623, 0.6518], ["O", 0.7297, 0.4054, 0.7988], ["B", 0.3203, 0.4746, 0.818], ["Y", 0.01, 0.04, 0.5485], ["O", 0.8903, 0.8648, 0.9752], ["O", 0.5013, 0.7628, 0.698], ["O", 0.2195, 0.9375, 0.7362], ["O", 0.8247, 0.4614, 0.9692], ["O", 0.6301, 0.6148, 0.986], ["O", 0.0758, 0.1786, 0.8355], ["Y", 0.8396, 0.2873, 0.5908], ["B", 0.2999, 0.1901, 0.5326], ["B", 0.276, 0.2968, 0.7138], ["Y", 0.4008, 0.3467, 0.905], ["B", 0.6727, 0.8307, 0.6113], ["O", 0.5044, 0.4104, 0.604], ["O", 0.9209, 0.9281, 0.6109], ["O", 0.393, 0.5544, 0.537], ["Y", 0.6982, 0.8619, 0.7028], ["B", 0.84, 0.0233, 0.7813], ["B", 0.1325, 0.4358, 0.8641], ["O", 0.1903, 0.7296, 0.7131], ["Y", 0.8996, 0.3198, 0.8049], ["B", 0.8099, 0.7739, 0.8358], ["O", 0.0535, 0.5249, 0.4696], ["Y", 0.3099, 0.4248, 0.6415], ["O", 0.5499, 0.5309, 0.4653], ["Y", 0.9879, 0.8303, 0.8976], ["Y", 0.4988, 0.9892, 0.9312], ["Y", 0.0696, 0.4172, 0.538], ["O", 0.2266, 0.5727, 0.9554], ["O", 0.2532, 0.4784, 0.8563], ["Y", 0.7402, 0.5948, 0.7718], ["O", 0.1136, 0.3799, 0.9009], ["O", 0.7922, 0.0797, 0.5262], ["O", 0.9618, 0.2576, 0.951], ["O", 0.8922, 0.7455, 0.8054], ["O", 0.8077, 0.8726, 0.8598], ["N", 0.1942, 0.1309, 0.529], ["B", 0.1446, 0.126, 0.4857], ["Y", 0.5329, 0.4115, 0.5345], ["N", 0.0499, 0.043, 0.4777], ["B", 0.0269, 0.7713, 0.8012], ["Y", 0.1146, 0.1643, 0.9136], ["O", 0.36, 0.8812, 0.6565], ["B", 0.4718, 0.8282, 0.6632], ["N", 0.8081, 0.0465, 0.665], ["O", 0.3302, 0.8857, 0.892], ["O", 0.9666, 0.2658, 0.5401], ["O", 0.8811, 0.6379, 0.8939], ["B", 0.5104, 0.7963, 0.7882], ["N", 0.8908, 0.0992, 0.8085], ["O", 0.9725, 0.4449, 0.5983], ["B", 0.6041, 0.4589, 0.709], ["B", 0.7834, 0.1624, 0.6822], ["O", 0.7095, 0.4196, 0.632], ["O", 0.5782, 0.3406, 0.8671], ["O", 0.6452, 0.1355, 0.8168], ["O", 0.2973, 0.2388, 0.6753], ["O", 0.0792, 0.8392, 0.834], ["O", 0.5536, 0.5047, 0.7443], ["O", 0.0441, 0.6964, 0.9633], ["O", 0.0903, 0.6466, 0.8043], ["O", 0.5023, 0.2094, 0.7338], ["B", 0.5901, 0.1324, 0.7198], ["O", 0.1915, 0.219, 0.4603], ["B", 0.6447, 0.5958, 0.4861], ["O", 0.5485, 0.984, 0.4746], ["O", 0.7288, 0.4909, 0.8837], ["O", 0.3332, 0.5762, 0.7959], ["O", 0.7286, 0.2224, 0.4729], ["O", 0.3645, 0.8643, 0.441], ["B", 0.8976, 0.8216, 0.6324], ["O", 0.3727, 0.3634, 0.8112], ["O", 0.3127, 0.9711, 0.9587], ["O", 0.5543, 0.0178, 0.7085], ["B", 0.6964, 0.373, 0.8705], ["N", 0.3739, 0.3789, 0.974], ["O", 0.0466, 0.813, 0.758], ["O", 0.3966, 0.2508, 0.5348], ["O", 0.4359, 0.0966, 0.8101], ["O", 0.1093, 0.8462, 0.5621], ["O", 0.4225, 0.6465, 0.8875], ["Y", 0.5594, 0.3064, 0.7915], ["O", 0.1352, 0.9501, 0.9179], ["B", 0.9939, 0.4875, 0.6376], ["O", 0.1925, 0.6977, 0.4616], ["O", 0.2499, 0.2202, 0.7464], ["Y", 0.6993, 0.91, 0.5073], ["B", 0.9825, 0.0985, 0.8404], ["Y", 0.2628, 0.7267, 0.8466], ["B", 0.1474, 0.7376, 0.5516], ["B", 0.5846, 0.4241, 0.6349], ["O", 0.7089, 0.0136, 0.9425], ["O", 0.7745, 0.79, 0.6363], ["O", 0.2947, 0.2008, 0.8834], ["O", 0.4028, 0.8132, 0.7996], ["O", 0.3375, 0.6095, 0.6564], ["O", 0.6799, 0.8466, 0.5709], ["N", 0.4902, 0.7777, 0.9506], ["O", 0.7283, 0.6723, 0.8426], ["Y", 0.2669, 0.1866, 0.8151], ["B", 0.2558, 0.9295, 0.9218], ["O", 0.3743, 0.3793, 0.4416], ["O", 0.2457, 0.6808, 0.5724], ["O", 0.1432, 0.6894, 0.9006], ["O", 0.5566, 0.0168, 0.8681], ["O", 0.8832, 0.3805, 0.4413], ["Y", 0.754, 0.0732, 0.8747], ["B", 0.1436, 0.6506, 0.9406], ["O", 0.6157, 0.7719, 0.7746], ["O", 0.805, 0.6968, 0.7199], ["O", 0.8286, 0.2743, 0.6664], ["O", 0.2845, 0.422, 0.7139], ["O", 0.9579, 0.0564, 0.8798], ["O", 0.9474, 0.5144, 0.7695], ["B", 0.2964, 0.5627, 0.5605], ["B", 0.8876, 0.0395, 0.6305], ["B", 0.7408, 0.1897, 0.5144], ["O", 0.233, 0.4623, 0.5762], ["O", 0.6925, 0.7052, 0.4695], ["B", 0.7908, 0.4031, 0.6702], ["O", 0.0987, 0.5385, 0.6519], ["B", 0.4529, 0.7109, 0.9184], ["O", 0.7264, 0.4382, 0.7077], ["B", 0.1124, 0.6317, 0.4828], ["B", 0.7789, 0.6034, 0.8747], ["Y", 0.3508, 0.0609, 0.7082], ["O", 0.6919, 0.2678, 0.5436], ["B", 0.0275, 0.5386, 0.8027], ["O", 0.9005, 0.4797, 0.6677], ["B", 0.5411, 0.0783, 0.831], ["Y", 0.3714, 0.6092, 0.724], ["N", 0.8549, 0.881, 0.4547], ["O", 0.6772, 0.5487, 0.5221], ["B", 0.1567, 0.8335, 0.737], ["N", 0.1349, 0.1376, 0.9824], ["O", 0.0884, 0.6526, 0.5242], ["O", 0.4985, 0.1915, 0.9509], ["O", 0.7908, 0.9551, 0.7557]]}, "definitions": "The barrier for holes is the channel's valence edge less the insulator's, and that for electrons is the insulator's conduction edge less the channel's. By our own rule, the glass's valence edge passes over one filled level for every 20 anions, which in oxides usually puts it 0.2 to 0.7 eV under the highest, and with nitrogen can put it further. Its conduction edge passes over up to as many empty levels that are spread over fewer than ten atoms.", "run_times": ["r²SCAN and HSE06 on the channel's crystal in our DFT code (8 atoms): 120 s on 16 vCPUs (Intel Xeon).", "melt, quench and vibrations of the glass with PET-MAD, 6 runs (114 atoms): 2,441 to 2,933 s each on 4 vCPUs (AMD EPYC).", "r²SCAN relaxation of the glass in our DFT code, 6 runs (114 atoms): 241 to 974 s each on 16 vCPUs (AMD EPYC, Intel Xeon).", "levels of the glass in our DFT code, once with HSE06 and twice with dielectric-dependent PBE0, 6 runs (114 atoms): 187 to 387 s each on 16 vCPUs (AMD EPYC, Intel Xeon).", "melt and quench of the insulator on the channel with PET-MAD, 10 runs (237 atoms): 617 to 4,186 s each on 16 vCPUs (AMD EPYC, Intel Xeon).", "r²SCAN relaxation of the stack in our DFT code, 10 runs (237 atoms): 182 to 443 s each on 16 vCPUs (AMD EPYC, Intel Xeon)."]}